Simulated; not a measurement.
{"formula": "Rb2MnFeBr6", "space_group": "C2/m", "property": "magnetic ground state among collinear orders", "method": {"name": "r²SCAN+U+rVV10 (U = 1.7 eV on Mn and 2.5 eV on Fe)", "program": "dft", "known_error": "On oxides and halides with a U in our tests, it told rightly whether a magnet has a net moment or is an antiferromagnet in 158 of 184, missed measured ordered moments by 0.3 μB on average, and gave an order to 10 of 11 that really have none. Its competing phases and elements may have used any of our builds. Put on one zero, their energies agreed within 0.13 meV per atom in nine of ten, but about one magnetic run in fifty ended in another state."}, "notes": ["The moments are spins alone, and a site's is that within a sphere whose radius is about 0.4 of its atom's shortest bond.", "In our tests on five chlorides and bromides, the gap in r²SCAN with a U was up to 1.5 eV too narrow."], "caution": "Some of these results are doubtful; see the notes after them.", "values": {"magnetic_order": "ferrimagnetic", "kind_of_order_is_decided_in_this_method": true, "net_moment_μB_per_formula_unit": 1.0, "magnetisation_T": 0.04, "site_moments_μB": {"Mn": 4.5, "Fe": -3.59}, "list_of_orders": [{"order": "the ground state's order (spins opposed in all of the Fe–Mn pairs at 5.19 Å, all at 5.22 Å, all at 5.43 Å and none of the Mn–Mn pairs at 7.34 Å)", "energy_meV_per_magnetic_atom": -44}, {"order": "spins opposed in all of the Fe–Mn pairs at 5.19 Å, none at 5.22 Å, all at 5.43 Å and all of the Mn–Mn pairs at 7.34 Å", "energy_meV_per_magnetic_atom": -36}, {"order": "spins opposed in all of the Fe–Mn pairs at 5.19 Å, all at 5.22 Å, none at 5.43 Å and none of the Mn–Mn pairs at 7.34 Å", "energy_meV_per_magnetic_atom": -34}, {"order": "parallel spins", "energy_meV_per_magnetic_atom": 0}]}, "structure": {"cell": {"a": 10.358, "b": 10.807, "c": 7.334, "beta": 134.62}, "sites": [["Rb", "4g", 0, 0.2497, 0], ["Mn", "2c", 0, 0, 0.5], ["Fe", "2d", 0, 0.5, 0.5], ["Br", "4h", 0, 0.2496, 0.5], ["Br", "4i", 0.2087, 0, 0.0002], ["Br", "4i", 0.2976, 0, 0.5844]], "relaxed_in": "r²SCAN+U+rVV10 (U = 1.7 eV on Mn and 2.5 eV on Fe)", "starting_structure": "a calculated one from the Alexandria database"}, "ground_state": {"method": "r²SCAN+U+rVV10", "program": "dft", "energy_above_hull_meV_per_atom": 24}, "notes_on_the_results": {"notes": ["By their coarse meshes of k-points, the list's energies can be several meV off.", "The crystal's relaxation began in space group P1 with 10 atoms in the primitive cell, and ended within 0.03 Å of the higher symmetry of space group C2/m.", "Spins are opposed in all of the Fe–Mn pairs at 5.18 Å and in all at 5.22 Å. The pairs that Br bridges at over 140° are Fe–Br–Mn at 5.18 to 5.40 Å (161 to 180°), all opposed.", "This is the lowest state found from 15 collinear starts. The list's distances and energies, per Mn or Fe atom, are from rougher runs with fewer k-points, on the structure relaxed from parallel spins. With the two compared states relaxed and with the full k-points, this state lies 46 meV per Mn or Fe atom below parallel spins. The list leaves out further states, from −31 up.", "The electrons with a U may settle in several states, and this is the lowest that a search found in this cell."]}}